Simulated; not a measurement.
{"formula": "SrCrMnP2", "space_group": "I-4m2", "property": "band gap", "method": {"name": "HSE06, without phonons or spin–orbit coupling", "program": "dft", "known_error": "In our tests HSE06 closed several narrow gaps, of up to 0.3 eV, and an optical one of 0.75 eV. A zero can also be false where the real crystal has a lower symmetry."}, "notes": ["The run keeps the crystal's symmetry, so it could miss a gap that needs orbitals or charges to order.", "The remaining notes are on the crystal's structure and ground state.", "r²SCAN can give a metal moments that are too large, or that the real one lacks, and can choose the wrong order."], "values": {"band_gap_eV": 0.0}, "structure": {"cell": {"a": 4.006, "c": 12.001}, "sites": [["Sr", "2a", 0, 0, 0], ["Cr", "2c", 0, 0.5, 0.25], ["Mn", "2d", 0, 0.5, 0.75], ["P", "4e", 0, 0, 0.3605]], "relaxed_in": "r²SCAN", "starting_structure": "a calculated one from the Alexandria database"}, "ground_state": {"method": "r²SCAN", "program": "dft", "energy_above_hull_meV_per_atom": 0, "band_gap_eV": 0.0, "magnetic_order": "antiferromagnetic"}, "run_times": {"this_property": ["HSE06 single point with band energies (10 atoms, 147 k-points, bands at 6 k-points, spin-polarised): 69 s on 16 vCPUs (AMD EPYC).", "HSE06 single point (10 atoms, 147 k-points, spin-polarised): 52 s on 16 vCPUs (AMD EPYC).", "Together these used 32 vCPU-minutes."]}}